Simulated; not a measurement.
{"formula": "La2Pd12Sb7", "space_group": "P-3", "property": "relaxed structure and formation energy", "method": {"name": "r²SCAN", "program": "dft", "known_error": "On compounds other than oxides and halides in our tests, it missed measured formation enthalpies by 0.06 eV per atom and volumes by 1.6% on average. Its competing phases and elements may have used any of our builds. Put on one zero, their energies agreed within 0.13 meV per atom in nine of ten, but about one magnetic run in fifty ended in another state."}, "notes": ["A learned potential took the relaxation's first steps, and DFT finished it. No distortion of lower symmetry was looked for, except any that an order of spins or orbitals brings, so the crystal may be unstable against one.", "The values with spin–orbit coupling rest on a further run, with no atom moved. All the others leave it out.", "The hull is built from a list of measured and predicted phases of these elements, in the same method. Most of those were relaxed by a learned potential and then loosely by DFT, which in a few left the potential's cell as it was.", "In our tests the cohesive energies of 22 transition metals missed by 0.4 eV per atom on average, and a compound carries its elements' errors in proportion.", "The states at the Fermi level are averaged over about 0.1 eV.", "A label such as Pd1 counts that element's sites, in the structure's order.", "The formation energy is relative to double hcp La, fcc Pd (ferromagnetic in r²SCAN, unlike the real metal; the moments lower that metal by about 10 meV per Pd atom) and rhombohedral Sb.", "Our list of phases has no other structure of this formula, so none was compared."], "structure": {"cell": {"a": 10.485, "c": 4.388}, "sites": [["La", "2d", "1/3", "2/3", 0.2646], ["Pd", "6g", 0.0598, 0.4351, 0.7342], ["Pd", "6g", 0.122, 0.2541, 0.2901], ["Sb", "1a", 0, 0, 0], ["Sb", "6g", 0.1069, 0.7048, 0.7735]], "relaxed_in": "r²SCAN", "before_relaxation": {"source": "a calculated one from the Alexandria database", "space_group": "P-3", "cell": {"a": 10.556, "c": 4.403}, "sites": [["La", "2d", "1/3", "2/3", 0.2637], ["Pd", "6g", 0.0586, 0.4356, 0.7383], ["Pd", "6g", 0.1219, 0.2557, 0.2865], ["Sb", "1a", 0, 0, 0], ["Sb", "6g", 0.1091, 0.7061, 0.7713]]}}, "values": {"formation_energy_eV_per_atom": -0.69, "energy_above_hull_meV_per_atom": 5, "cohesive_energy_eV_per_atom": 4.26, "band_gap_eV": 0.0, "states_at_fermi_level_per_eV_per_atom": 0.33, "unenhanced_sommerfeld_coefficient_mJ_per_K2_per_mol_of_atoms": 0.78, "density_g_per_cm3": 9.57, "volume_Å3_per_atom": 19.89, "magnetic_order": "none", "formation_energy_with_spin_orbit_eV_per_atom": -0.683, "band_gap_with_spin_orbit_eV": 0.0, "states_at_fermi_level_with_spin_orbit_per_eV_per_atom": 0.33, "dimensions_of_bonding": 3, "is_polar": false, "nearest_neighbours_Å": {"Pd–Sb": 2.62, "La–Sb": 3.37}, "neighbours": {"La": "6 Sb (3 at 3.37 and 3 at 3.43 Å) and 12 Pd at 3.38 to 3.75 Å", "Pd1": "4 Sb at 2.62 to 2.76 Å, 5 Pd at 2.87 to 3.35 Å and 3 La (1 at 3.38, 1 at 3.55 and 1 at 3.71 Å)", "Pd2": "4 Sb at 2.64 to 2.83 Å, 7 Pd at 2.87 to 3.44 Å and 1 La at 3.75 Å", "Sb1": "6 Pd at 2.64 Å [octahedron, angles 81 to 99°]", "Sb2": "7 Pd at 2.62 to 2.83 Å and 2 La at 3.37 and 3.43 Å"}, "shortest_distances_of_other_pairs_Å": {"Sb–Sb": 3.91}, "lowest_mixture_of_other_formulas": [{"formula": "LaPd3Sb2", "space_group": "C2/m", "share_of_atoms": 0.571, "formation_energy_eV_per_atom": -0.881, "structure_is_from": "Alexandria"}, {"formula": "Pd2Sb", "space_group": "Cmc2_1", "share_of_atoms": 0.429, "formation_energy_eV_per_atom": -0.446, "structure_is_from": "the Materials Project"}], "energy_above_that_mixture_meV_per_atom": 5}, "notes_on_the_results": {"notes": ["The relaxed crystal is itself among the listed phases, one from Alexandria.", "No lower state came from starting with parallel spins."]}, "run_times": {"relaxation_and_ground_state": ["The learned potential PET-MAD, first guess at the structure, which DFT may not use (21 atoms): 9 s on 4 vCPUs (Intel Xeon).", "r²SCAN single point, 2 runs (21 atoms): 28 s (81 k-points, light settings) and 33 s (24 k-points, spin-polarised) on 4 vCPUs (Intel Xeon).", "r²SCAN single point, 3 runs (21 atoms): from 7 s (81 k-points, spin-polarised, light settings) to 22 s (275 k-points) on 16 vCPUs, summing to 37 s.", "r²SCAN relaxation (21 atoms, 84 k-points, 6 steps): 13 s on 16 vCPUs (AMD EPYC).", "r²SCAN single point with band energies (21 atoms, 144 k-points, bands at 116 k-points): 53 s on 16 vCPUs (Intel Xeon).", "r²SCAN single point with density of states (21 atoms, 45 k-points, 360-point k-mesh for the density of states): 20 s on 16 vCPUs (Intel Xeon).", "r²SCAN+SOC single point with density of states (21 atoms, 45 k-points, 360-point k-mesh for the density of states): 41 s on 16 vCPUs (AMD EPYC).", "Together these used 48 vCPU-minutes."]}}